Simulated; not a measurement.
{"formula": "Sn3TeS2", "space_group": "Immm", "property": "Mössbauer parameters", "of": {"nucleus": "119Sn"}, "method": {"name": "r²SCAN+rVV10", "program": "dft", "known_error": "These runs use's own PAW data, which differ from the ground state's."}, "notes": ["The parameters are for atoms at rest. Velocities are for the γ ray of 23.87 keV. The splitting has the sign of eQVzz, for the excited level's tabulated quadrupole moment Q of −132 mb (Stone, IAEA, INDC(NDS)-0833, 2021). A site's number counts its element's sites in the structure's order.", "The isomer shift is against CaSnO₃ or SnO₂, from the density at the nucleus by a straight line that is fitted to the measured shifts of 27 sites. How well it ranks similar crystals hasn't been tested.", "Spin–orbit coupling is left out, which can move the gradients at and beside Sn and Te. In our tests it moved some heavy elements' by next to nothing, and Bi's in Bi₂Se₃ by over half.", "The remaining notes are on the crystal's structure and ground state.", "The ground state's two gaps alone don't show whether spin–orbit coupling has inverted the bands."], "caution": "The crystal's structure or ground state is in some doubt; see the notes after the results.", "values": {"sites": {"Sn1": {"isomer_shift_mm_per_s": 3.63, "quadrupole_splitting_mm_per_s": 1.08, "Vzz_1e21_V_per_m2": -13.0, "asymmetry": 0.01, "Vzz_axis": "along b (towards a neighbouring Te)"}, "Sn2": {"isomer_shift_mm_per_s": 3.72, "quadrupole_splitting_mm_per_s": -0.72, "Vzz_1e21_V_per_m2": 8.66, "asymmetry": 0.02, "Vzz_axis": "along b (towards a neighbouring S)"}}, "mean_isomer_shift_mm_per_s": 3.69}, "structure": {"cell": {"a": 4.209, "b": 6.024, "c": 12.608}, "sites": [["Sn", "2a", 0, 0, 0], ["Sn", "4i", 0, 0, 0.317], ["Te", "2d", 0.5, 0, 0.5], ["S", "4j", 0.5, 0, 0.1614]], "relaxed_in": "r²SCAN+rVV10", "starting_structure": "a calculated one from the Alexandria database"}, "ground_state": {"method": "r²SCAN+rVV10", "program": "dft", "energy_above_hull_meV_per_atom": 107, "magnetic_order": "none"}, "notes_on_the_results": {"notes": ["By Löwdin's projections in the DFT code, Sn1's valence shell holds 1.86 s and 1.81 p electrons, of which the p orbital along the axis of Vzz holds 0.69 electrons, and the two across it 0.56 each on average; Sn2's valence shell holds 1.89 s and 1.75 p electrons, of which the p orbital along the axis of Vzz holds 0.53 electrons, and the two across it 0.61 each on average. These counts move charge from anions to cations, so they compare only between sites with like neighbours, and to about 0.03 electron. In our tests an imbalance of under 0.2 electron followed the gradient poorly. In a few test crystals an s electron was worth about +3.6 mm/s of shift, and a p electron −0.4.", "The remaining notes are on the crystal's structure and ground state.", "The ground state's bands, in r²SCAN+rVV10, touch or overlap only slightly, and that functional can close a real gap."]}, "run_times": {"this_property": ["r²SCAN+rVV10 single point with electric field gradients (6 atoms, 2,560 k-points): 37 s on 4 vCPUs (Intel Xeon).", "r²SCAN+rVV10 single point with electric field gradients on a coarser k-mesh as a check (6 atoms, 1,125 k-points): 24 s on 4 vCPUs (Intel Xeon).", "r²SCAN+rVV10 single point (6 atoms, 243 k-points): 15 s on 4 vCPUs (AMD EPYC).", "Together these used 5.1 vCPU-minutes."]}}